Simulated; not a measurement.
{"formula": "CsLiUS3", "space_group": "Cmcm", "property": "magnetic ordering temperature, exchange couplings and magnons", "method": {"name": "r²SCAN+rVV10 fit to collinear orders' energies, with a classical Monte Carlo", "program": "The DFT code and UppASD 6.0.2", "known_error": "Our tests had too few crystals with such spins to give its error."}, "notes": ["These values belong to the calculated collinear order, which may well not be the real one, and another order would have others.", "The couplings are from the energies of collinear orders, with the relaxed crystal held. 12 runs were made, in cells of up to 24 atoms. The k-meshes have 32 to 81 points. The order's distortion, which is averaged out of the structure, is left out of these runs too. It lowers the calculated order, so the model can understate that order's stability and its ordering temperature.", "The Curie–Weiss temperature is much rougher than an ordering temperature, and can have the wrong sign where couplings compete.", "With the same couplings, quantum spins S would have mean-field and Curie–Weiss temperatures (S + 1)/S times as large as these classical ones.", "The remaining notes are on the crystal's structure and ground state.", "A partly filled 5f shell has several states in r²SCAN, and a calculation can end in one that is up to 0.1 eV per atom above the lowest, with another gap and another ranking of the magnetic orders.", "The ground state's moments on uranium are the spins alone, without the orbital moments that spin–orbit coupling brings. The real moments on uranium, and their order, may be quite different, or they may vanish.", "r²SCAN puts the filled 5f levels of uranium too high and the empty ones too low, so the real gap may be much wider than r²SCAN's.", "With spin–orbit coupling a gap in r²SCAN+rVV10 is usually too narrow, so it needn't be nearer the real one than the gap without.", "r²SCAN+rVV10 can choose the wrong magnetic order, or give one to a crystal that really has none."], "caution": "Some of these results are doubtful; see the notes after them.", "structure": {"cell": {"a": 4.125, "b": 14.789, "c": 10.587}, "sites": [["Cs", "4c", 0, 0.2615, 0.25], ["Li", "4c", 0, 0.5398, 0.25], ["U", "4a", 0, 0, 0], ["S", "4c", 0, 0.955, 0.25], ["S", "8f", 0, 0.385, 0.5491]], "relaxed_in": "r²SCAN+rVV10", "starting_structure": "a calculated one from the Open Quantum Materials Database"}, "values": {"neel_temperature_K": null}, "ground_state": {"method": "r²SCAN+rVV10", "program": "dft", "energy_above_hull_meV_per_atom": 0, "magnetic_order": "antiferromagnetic"}, "notes_on_the_results": {"notes": ["Because of the f moments of U, none of the figures below is given as a value.", "They are fitted to E = −Σ J e·e over pairs of unit vectors, so a positive J favours parallel spins. There are 4 couplings, out to 7.7 Å, which take in those of longer bonds. Of the couplings, 1 is too small to tell from none, and taken as none. The model lacks a coupling between spins two steps apart along a row of neighbours, at 8.3 Å, which no order in a merely doubled cell can show. The fit misses the energies by 0.54 meV per spin, where those energies span 26 meV per spin. So large a misfit could hide weak couplings that matter, so the results are rough. The spins are U 2.0 μB, by the orders' net moments. Spin–orbit coupling is left out, and the functional describes the f moments of U badly, so what follows may be far from the truth. One of the orders lies 20 meV per spin below the calculated order.", "The chief couplings in meV, each with the first atom's number of such neighbours and how their spins lie: U–U +10.1 (2 at 4.13 Å, opposed), −1.3 (4 at 6.71 Å, opposed), +0.30 (4 at 7.68 Å, half opposed).", "All of one atom's couplings add up to: U −14.8 meV. In such a sum each counts as positive where it favours this order. In the model, parallel spins lie 15 meV per spin below this order, with the structure held.", "Cooled in UppASD, the model ends in another collinear order, 21 meV per spin below this order. In that state the U–U pairs at 4.13 Å that are opposed in this order have a mean cosine of +1.00, and the U–U pairs at 7.68 Å that are opposed in this order have a mean cosine of +1.00.", "In a classical Monte Carlo (UppASD) the cooled state orders at 57 K, against 103 K in mean field. That state isn't the collinear order that was calculated. The Curie–Weiss temperature is +62 K for these classical spins.", "The remaining notes are on the crystal's structure and ground state.", "In its magnetic order, a distortion shifts atoms by up to 0.01 Å, which is averaged out in the structure that is given."]}, "run_times": {"this_property": ["r²SCAN+rVV10 single point, 12 runs (spin-polarised): from 14 s (12 atoms, 81 k-points) to 48 s (24 atoms, 40 k-points) on 16 vCPUs (Intel Xeon), summing to 6.9 min.", "UppASD, classical Heisenberg Monte Carlo temperature scan with the model's ground state (4 spins and 20 couplings per cell, supercells of some thousands of spins): 44 s on 16 vCPUs (AMD EPYC).", "Together these used 2.0 vCPU-hours."]}}